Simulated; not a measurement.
{"formula": "Ca3Cu2Al9", "space_group": "Immm", "property": "orbital make-up of the electronic states", "method": {"name": "r²SCAN, with Löwdin's projections of the states", "program": "our DFT code", "known_error": "In our tests on 61 crystals, our DFT code and VASP agreed within 0.05 eV on a centre and 1 point on a share nine times in ten, but another choice of orbitals often changes a share by 10 to 60% of itself, and typically moves a centre by 0.1 eV, or by 0.3 for an early metal's d and 0.7 for a metal's p."}, "notes": ["Our DFT code projects the states on free atoms' orbitals, made orthogonal by Löwdin's method, and our own script averages over energy, so counts and shares are approximate.", "A shell's centre is the mean energy of the middle 80% of its filled states, over all its element's atoms, and its marks are the means around their 10% and 90% points. Its count includes its share of the bonds, so a formally empty shell has one too.", "Energies are from the Fermi level, and states are counted down to −12 eV, or −17 for Al 3p. A shell may have gaps between its marks, so its centre is a mean and needn't be a level. Weight in a distant band can pull a mark far out, and the centre too.", "Densities of states are of both spins, and are converged to about 5%, except beside narrow peaks and in dips. Those at the Fermi level are averaged over about 0.1 eV, so beside a steep edge they take in its tail.", "The rest of the states lies in shells that aren't named, such as most elements' outer s, or in no orbital, as between the atoms. Most metals' empty p shells aren't projected on, so their neighbours' counts and shares take in part of that weight.", "The empty d shell of Ca is projected on for the shares, and not for the counts.", "The d shell of Ca is wide enough to take in part of the neighbours' states, so its weight at the Fermi level can be too high."], "values": {"filled_shells": {"Cu 3d": {"electrons_per_atom": 9.7, "centre_eV": -3.69, "lower_mark_eV": -4.4, "upper_mark_eV": -2.8}, "Al 3p": {"electrons_per_atom": 2.5, "centre_eV": -2.99, "lower_mark_eV": -6.8, "upper_mark_eV": -0.7}}, "states_at_the_fermi_level_per_eV_per_atom": 0.32, "mean_states_per_eV_per_atom_in_ranges_from_the_fermi_level": {"−1.5 to 0 eV": 0.39, "−0.3 to 0 eV": 0.33, "0 to 0.3 eV": 0.32, "0 to 1.5 eV": 0.32}, "shares_at_the_fermi_level_percent": {"Al 3p": 50, "Ca 3d": 27, "Cu 3d": 3, "the rest": 20}, "states_at_the_fermi_level_per_eV_per_atom_of_its_element": {"Ca 3d": 0.4, "Cu 3d": 0.066, "Al 3p": 0.25}}, "structure": {"cell": {"a": 4.301, "b": 10.08, "c": 12.365}, "sites": [["Ca", "2a", 0, 0, 0], ["Ca", "4i", 0, 0, 0.3094], ["Cu", "4h", 0, 0.2119, 0.5], ["Al", "2d", 0.5, 0, 0.5], ["Al", "8l", 0, 0.2819, 0.1242], ["Al", "8l", 0, 0.3644, 0.3391]], "relaxed_in": "r²SCAN", "starting_structure": "a calculated one from the Alexandria database"}, "ground_state": {"method": "r²SCAN", "program": "our DFT code", "energy_above_hull_meV_per_atom": 65, "magnetic_order": "none"}, "notes_on_the_results": {"notes": ["Within 1.5 eV of the Fermi level the density of states, per eV and atom and averaged over about 0.1 eV, is highest (0.52) at the lower end of that range. Within 1.5 eV of the Fermi level it is lowest (0.28) at +0.55 eV."]}, "run_times": {"this_property": ["Our DFT code, r²SCAN single point with density of states, 2 runs (14 atoms, 9×9×9 k-mesh, 17×17×17 k-mesh for the density of states): 80 to 85 s each on 16 vCPUs (AMD EPYC).", "Of these, the runs added for the analysis of the shells (methods run: r²SCAN) used 21 vCPU-minutes.", "Of these, the runs added for the analysis of the Fermi level (methods run: r²SCAN) used 23 vCPU-minutes.", "A calculation may also rest on runs that weren't added for it."]}}